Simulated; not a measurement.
{"formula": "Ba2NBr", "space_group": "R3m", "property": "effective masses", "method": {"name": "r²SCAN+rVV10 without spin–orbit coupling or phonons, as the bare bands' conductivity masses, averaged over each edge's carriers at 300 K", "program": "The DFT code and BoltzTraP2 26.3.1", "known_error": "We have no test on bands as narrow as its holes', whose masses depend strongly on the functional, and whose real carriers often hop as small polarons, while in our tests the electrons' masses of 12 semiconductors were 8% off HSE06's."}, "notes": ["A carrier's mass is the harmonic mean over directions.", "The distance to the next band is the least at one k-point, among the states within 0.1 eV of the edge.", "Values are capped at 50 mₑ. A heavier mass is only rough, and the interpolation's noise can make it far too light.", "Coordinates of k are in the reciprocal axes of the conventional cell.", "The remaining notes are on the crystal's structure and ground state.", "The gap in r²SCAN+rVV10 is typically 20 to 30% too narrow, by our tests."], "values": {"electron_mass_mₑ": 0.71, "electron_masses_by_direction_mₑ": {"in the ab plane": 0.65, "along c": 0.88}, "electron_density_of_states_mass_mₑ": 1.6, "effective_density_of_conduction_states_at_300_K_per_cm3": 5.1e+19, "conduction_bottom_at": "zone-boundary point k = (0, 0.5, 1)", "distance_to_the_next_conduction_band_eV": 1.77, "hole_mass_mₑ": 5.9, "hole_masses_by_direction_mₑ": {"in the ab plane": 4.0, "along c": "over 50"}, "hole_density_of_states_mass_mₑ": 19, "effective_density_of_valence_states_at_300_K_per_cm3": 2.1e+21, "valence_top_at": "zone-boundary point k = (0, 0.5, 1)", "distance_to_the_next_valence_band_eV": 0.08}, "structure": {"cell": {"a": 4.067, "c": 23.817}, "sites": [["Ba", "3a", 0, 0, 0], ["Ba", "3a", 0, 0, 0.2094], ["N", "3a", 0, 0, 0.6052], ["Br", "3a", 0, 0, 0.4383]], "relaxed_in": "r²SCAN+rVV10", "starting_structure": "a calculated one from the Alexandria database"}, "ground_state": {"method": "r²SCAN+rVV10", "program": "dft", "energy_above_hull_meV_per_atom": 6, "magnetic_order": "none"}, "notes_on_the_results": {"notes": ["Holes, whose edge lies at the zone-boundary point k = (0, 0.5, 1): 4.05 mₑ in the ab plane and 84 along c, with a harmonic mean of 5.93. Their density-of-states mass, with all bands and valleys, is 19.1 mₑ. At the edge's own wavevector, the next band lies 0.19 eV lower. Among the states within 0.1 eV of the edge, that vertical distance falls to about 0.08 eV.", "The remaining notes are on the crystal's structure and ground state.", "The crystal lies 6 meV per atom above another structure of this formula, one from our own calculations in space group P-3m1."]}, "run_times": {"this_property": ["r²SCAN+rVV10 single point with band energies, 6 runs (4 atoms, 100 k-points): from 6 s (bands at 1 k-point) to 26 s (bands at 320 k-points) on 4 vCPUs (Intel Xeon), summing to 97 s.", "BoltzTraP2, band interpolation and Boltzmann transport (4 atoms, 4 bands, 450 irreducible k-points): 7 s on 4 vCPUs (AMD EPYC).", "Together these used 6.9 vCPU-minutes."]}}